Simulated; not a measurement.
{"formula": "Mg5Au4Ga", "space_group": "P4/mmm", "property": "plasma frequency and Fermi velocity", "method": {"name": "r²SCAN", "program": "The DFT code and BoltzTraP2 26.3.1", "known_error": "In our tests on 28 metals, its plasma frequencies missed the measured ones by 13% in the median and were mostly too high, most of all in the magnets Fe and FeSn, at 1.7 and 2.6 times the measured."}, "notes": ["BoltzTraP2 interpolated the bands from 1890 irreducible k-points. The sums over the Fermi surface are at 300 K, without spin–orbit coupling. The plasma frequency is Drude's, unscreened. All electrons are taken to have one mean free path λ, which isn't calculated. Correlations that make electrons heavier are left out."], "values": {"plasma_frequency_eV": 7.97, "rms_fermi_velocity_1e5_m_per_s": 12.4, "resistivity_times_mean_free_path_1e-16_ohm_m2": 10.0, "lowest_plasma_frequency_eV": 7.41, "highest_plasma_frequency_eV": 8.24, "resistivity_times_mean_free_path_along_best_axis_1e-16_ohm_m2": 9.51, "resistivity_times_mean_free_path_along_worst_axis_1e-16_ohm_m2": 11.3}, "structure": {"cell": {"a": 3.302, "c": 16.236}, "sites": [["Mg", "1a", 0, 0, 0], ["Mg", "2g", 0, 0, 0.1985], ["Mg", "2g", 0, 0, 0.3949], ["Au", "2h", 0.5, 0.5, 0.0997], ["Au", "2h", 0.5, 0.5, 0.2991], ["Ga", "1d", 0.5, 0.5, 0.5]], "relaxed_in": "r²SCAN", "starting_structure": "a calculated one from the Alexandria database"}, "ground_state": {"method": "r²SCAN", "program": "dft", "energy_above_hull_meV_per_atom": 20, "magnetic_order": "none"}, "notes_on_the_results": {"notes": ["The plasma frequency is 8.24 eV in the ab plane and 7.41 along c, with a root mean square of 7.97. On their own k-mesh, these sums have 0.28 states per eV and atom at the Fermi level.", "The resistivity times λ is 9.51 × 10⁻¹⁶ Ω m² in the ab plane and 11.3 along c, with a harmonic mean of 10.0."]}, "run_times": {"this_property": ["r²SCAN single point with band energies (10 atoms, 288 k-points, bands at 56 k-points): 16 s on 4 vCPUs (AMD EPYC).", "r²SCAN single point with band energies, 9 runs (10 atoms, 288 k-points): from 10 s (bands at 128 k-points) to 20 s (bands at 945 k-points) on 16 vCPUs (AMD EPYC), summing to 2.6 min.", "BoltzTraP2, band interpolation and Boltzmann transport, 5 runs (10 atoms, 6 bands): from 12 s (56 irreducible k-points) to 36 s (1,890 irreducible k-points) on 4 vCPUs (AMD EPYC), summing to 89 s.", "Together these used 49 vCPU-minutes."]}}